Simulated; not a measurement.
{"formula": "Pr2Br5", "space_group": "P2_1/m", "property": "electronic permittivity and Born charges", "method": {"name": "HSE06 perturbation theory, with the ions held, on the structure from r²SCAN+rVV10, in its magnetic order", "program": "our DFT code", "known_error": "In our tests of HSE06 on 15 magnetic insulators, beside four in which it gave no value or didn't finish, the electronic permittivity was typically 6% from the measured one, and no crystal's mean error was much over 10%, except in two compounds of Eu, whose values were 20 and 51% too high, but no tested crystal had 4f in the core."}, "notes": ["The structure's stability wasn't tested in HSE06.", "The remaining notes are on the crystal's structure and ground state.", "Pr is calculated as trivalent, with its 4f electrons held in the core, so their moment and levels are left out. Its PAW file is pslibrary's, regenerated with an added f projector that was set by agreement with VASP.", "r²SCAN+rVV10 can choose the wrong magnetic order, or give one to a crystal that really has none."], "caution": "Some of these results are doubtful; see the notes after them.", "structure": {"cell": {"a": 7.809, "b": 4.186, "c": 13.334, "beta": 91.17}, "sites": [["Pr", "2e", 0.0754, 0.25, 0.3404], ["Pr", "2e", 0.576, 0.25, 0.8387], ["Br", "2e", 0.149, 0.25, 0.1187], ["Br", "2e", 0.1711, 0.25, 0.7291], ["Br", "2e", 0.4568, 0.25, 0.3236], ["Br", "2e", 0.6509, 0.25, 0.0695], ["Br", "2e", 0.8072, 0.25, 0.51]], "relaxed_in": "r²SCAN+rVV10", "starting_structure": "a calculated one from the Materials Project"}, "values": {"electronic_permittivity": null, "refractive_index": null, "principal_refractive_indices": null, "birefringence": null, "reflectance_below_the_gap": null, "electronic_polarisability_Å3_per_formula_unit": null, "electronic_permittivity_tensor": null, "born_charges_e": null}, "ground_state": {"method": "r²SCAN+rVV10", "program": "our DFT code", "energy_above_hull_meV_per_atom": 0, "magnetic_order_without_4f_moments": "antiferromagnetic", "kind_of_order_is_decided_in_this_method": false}, "notes_on_the_results": {"notes": ["The numbers that follow are only as calculated, and are too unsure to count as results. The response to a field didn't converge with the k-points of our usual mesh, and a run on a finer one gave no result.", "Electronic permittivity ε∞, with the ions held: 6.31 along b, and from 4.01 to 6.08 in the plane of a and c, with a mean of 5.47. Well below the gap and above the vibrations, the mean gives a refractive index of 2.338, and the birefringence is 0.510.", "Born charges in e, as means over directions, with their range over an element's sites: Pr +3.09 to +3.10, Br −1.43 to −1.07.", "Where the gap without exact exchange is narrow or closed, as it is here, HSE06's electronic permittivity can be far off.", "The remaining notes are on the crystal's structure and ground state.", "The magnetic order is undecided, since the lowest states are too close to rank with confidence.", "The gap depends on the order: in r²SCAN+rVV10 and on the same k-points, another state, with a net moment of 1.0 μB per formula unit, has a gap that is 0.24 eV narrower.", "Where a spin is spread over several atoms, as here, the gap in r²SCAN+rVV10 was typically about half of HSE06's in our tests."]}, "run_times": {"this_property": ["Our DFT code, HSE06 single point (28 atoms, 18 k-points, spin-polarised): 19 min on 16 vCPUs (AMD EPYC).", "Our DFT code, HSE06 DFPT permittivity and Born charges with their ground state (28 atoms, 18 k-points, spin-polarised): 4.5 h on 32 vCPUs (AMD EPYC).", "Our DFT code, PBEsol single point, 2 runs (28 atoms, spin-polarised): 20 s (18 k-points) and 35 s (48 k-points) on 16 vCPUs (AMD EPYC).", "Our DFT code, PBEsol single point with band energies, 2 runs (28 atoms, 48 k-points, spin-polarised): 59 s (bands at 33 k-points) and 97 s (bands at 64 k-points) on 16 vCPUs (AMD EPYC).", "Our DFT code, HSE06 DFPT permittivity and Born charges with their ground state, out of memory (28 atoms, 50 k-points, spin-polarised): 2.0 h on 32 vCPUs (AMD EPYC).", "Together these used 214 vCPU-hours."]}}